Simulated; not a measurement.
{"formula": "Ba5Nb4O15", "space_group": "P-3m1", "property": "formation and cohesive energy", "units": {"formation energy": "eV per atom", "cohesive energy": "eV per atom"}, "notes": ["The measured volume is a single paper's, mostly at room temperature, and other papers' can differ from it by 1 or 2%.", "These energies are for 0 K, without zero-point motion, and without spin–orbit coupling unless their method names it.", "The starting structure is a measured one from the Crystallography Open Database, with 24 atoms in the primitive cell.", "A method without structure_from relaxed the crystal itself. Its time sums all of its runs on this crystal, with any search of magnetic orders. A method with structure_from starts from that ground state, whose runs its time leaves out, and so does one with relaxed_again_from, which then relaxes the crystal by its own method. Runs on elements and free atoms, which many crystals share, are mostly left out too. Machines differ, so like runs' times can differ severalfold. K-points are counted before symmetry."], "calculated": {"the local density approximation": [{"method": "LDA", "program": "our DFT code", "notes": ["Its PAW files were made for PBE, and in tests two programs' LDA formation energies typically differed by 0.01 eV per atom, and by 0.02 in oxides."], "values": {"formation energy": -3.296}, "volume_above_measured_percent": -4.3, "vCPU_hours": 0.11, "longest_run": "Our DFT code, LDA relaxation (24 atoms, 36 k-points, 8 steps): 45 s on 4 vCPUs (AMD EPYC)"}], "GGAs": [{"method": "BLYP", "program": "our DFT code", "values": {"formation energy": -3.054}, "volume_above_measured_percent": 6.8, "vCPU_hours": 0.12, "longest_run": "Our DFT code, BLYP relaxation (24 atoms, 36 k-points, 9 steps): 55 s on 4 vCPUs (AMD EPYC)"}, {"method": "PBE", "program": "VASP 6.6.1", "values": {"formation energy": -2.93}, "volume_above_measured_percent": 2.9}, {"method": "PBE", "program": "our DFT code", "values": {"formation energy": -2.926}, "volume_above_measured_percent": 2.8, "vCPU_hours": 0.093, "longest_run": "Our DFT code, PBE relaxation (24 atoms, 36 k-points, 6 steps): 26 s on 4 vCPUs (AMD EPYC)"}, {"method": "PBEsol", "program": "our DFT code", "values": {"formation energy": -3.019}, "volume_above_measured_percent": -1.5, "vCPU_hours": 0.097, "longest_run": "Our DFT code, PBEsol relaxation (24 atoms, 36 k-points, 8 steps): 35 s on 4 vCPUs (AMD EPYC)"}, {"method": "PBEsol", "program": "VASP 6.6.1", "values": {"formation energy": -3.027}, "volume_above_measured_percent": -1.4}, {"method": "revPBE", "program": "our DFT code", "values": {"formation energy": -2.763}, "volume_above_measured_percent": 5.4, "vCPU_hours": 0.12, "longest_run": "Our DFT code, revPBE relaxation (24 atoms, 36 k-points, 9 steps): 52 s on 4 vCPUs (AMD EPYC)"}, {"method": "RPBE", "program": "our DFT code", "values": {"formation energy": -2.749}, "volume_above_measured_percent": 6.4, "vCPU_hours": 0.17, "longest_run": "Our DFT code, RPBE relaxation (24 atoms, 36 k-points, 9 steps): 40 s on 4 vCPUs (AMD EPYC)"}], "GGAs with dispersion forces": [{"method": "BEEF-vdW", "program": "VASP 6.6.1", "values": {"formation energy": -2.98}, "volume_above_measured_percent": 4.0}, {"method": "optB86b-vdW", "program": "VASP 6.6.1", "values": {"formation energy": -3.16}, "volume_above_measured_percent": 0.1}, {"method": "optB88-vdW", "program": "VASP 6.6.1", "values": {"formation energy": -3.247}, "volume_above_measured_percent": 1.3}, {"method": "PBE+D3", "program": "our DFT code", "values": {"formation energy": -2.996}, "volume_above_measured_percent": 0.5, "vCPU_hours": 0.1, "longest_run": "Our DFT code, PBE+D3 relaxation (24 atoms, 36 k-points, 9 steps): 36 s on 4 vCPUs (AMD EPYC)"}, {"method": "rev-vdW-DF2", "program": "VASP 6.6.1", "values": {"formation energy": -3.141}, "volume_above_measured_percent": 0.4}, {"method": "revPBE+D3", "program": "our DFT code", "values": {"formation energy": -2.892}, "volume_above_measured_percent": 0.8, "vCPU_hours": 0.1, "longest_run": "Our DFT code, revPBE+D3 relaxation (24 atoms, 36 k-points, 8 steps): 34 s on 4 vCPUs (AMD EPYC)"}, {"method": "rVV10", "program": "VASP 6.6.1", "values": {"formation energy": -3.173}, "volume_above_measured_percent": 3.2}, {"method": "vdW-DF-cx", "program": "VASP 6.6.1", "values": {"formation energy": -3.102}, "volume_above_measured_percent": -1.0}, {"method": "vdW-DF2", "program": "VASP 6.6.1", "values": {"formation energy": -3.295}, "volume_above_measured_percent": 8.0}, {"method": "vdW-DF3-opt2", "program": "VASP 6.6.1", "values": {"formation energy": -3.179}, "volume_above_measured_percent": -0.1}], "meta-GGAs": [{"method": "LAK", "program": "VASP 6.6.1", "values": {"formation energy": -3.241}, "volume_above_measured_percent": 3.7}, {"method": "MS2", "program": "VASP 6.6.1", "values": {"formation energy": -3.035}, "volume_above_measured_percent": 0.1}, {"method": "revTPSS", "program": "VASP 6.6.1", "notes": ["In our tests this functional took one or more elements, which it isn't run on, to energies that seem too low by over 0.1 eV per atom. A compound could do the same."], "values": {"formation energy": -2.97}, "volume_above_measured_percent": 0.4}, {"method": "r²SCAN", "program": "our DFT code", "values": {"formation energy": -3.21, "cohesive energy": 6.48}, "volume_above_measured_percent": 0.8, "vCPU_hours": 0.32, "longest_run": "Our DFT code, r²SCAN single point (24 atoms, 36 k-points, spin-polarised): 34 s on 4 vCPUs (Intel Xeon)"}, {"method": "r²SCAN", "program": "VASP 6.6.1", "values": {"formation energy": -3.22, "cohesive energy": 6.46}, "volume_above_measured_percent": 0.9}, {"method": "r²SCAN", "program": "ABINIT 10.8.3", "notes": ["With this program's PAW files, the formation energies of some oxides, nitrides and fluorides lay 0.04 to 0.07 eV per atom from another program's in tests."], "values": {"formation energy": -3.187}, "volume_above_measured_percent": 1.5}, {"method": "r²SCAN+D3", "program": "our DFT code", "values": {"formation energy": -3.247}, "volume_above_measured_percent": -0.3, "vCPU_hours": 0.22, "longest_run": "Our DFT code, r²SCAN+D3 single point (24 atoms, 36 k-points, spin-polarised): 25 s on 4 vCPUs (AMD EPYC)"}, {"method": "r²SCAN+D4", "program": "our DFT code", "values": {"formation energy": -3.259}, "volume_above_measured_percent": 0.1, "vCPU_hours": 0.21, "longest_run": "Our DFT code, r²SCAN+D4 single point (24 atoms, 36 k-points, spin-polarised): 33 s on 4 vCPUs (AMD EPYC)"}, {"method": "r²SCAN+rVV10", "program": "our DFT code", "values": {"formation energy": -3.279, "cohesive energy": 6.65}, "volume_above_measured_percent": -0.4, "vCPU_hours": 0.34, "longest_run": "Our DFT code, r²SCAN+rVV10 single point (24 atoms, 36 k-points, spin-polarised): 38 s on 4 vCPUs (AMD EPYC)"}, {"method": "SCAN", "program": "VASP 6.6.1", "values": {"formation energy": -3.239}, "volume_above_measured_percent": 0.4}], "hybrid functionals": [{"method": "B3LYP", "program": "our DFT code", "values": {"formation energy": -3.192}, "volume_above_measured_percent": 3.7, "vCPU_hours": 1.9, "longest_run": "Our DFT code, B3LYP relaxation (24 atoms, 9 k-points, 9 steps): 5.4 min on 16 vCPUs (Intel Xeon)"}, {"method": "HSE06", "program": "our DFT code", "values": {"formation energy": -3.021}, "volume_above_measured_percent": 0.1, "vCPU_hours": 1.5, "longest_run": "Our DFT code, HSE06 relaxation (24 atoms, 9 k-points, 8 steps): 3.3 min on 16 vCPUs (Intel Xeon)"}, {"method": "HSE06", "program": "VASP 6.6.1", "values": {"formation energy": -3.025}, "volume_above_measured_percent": 0.2}, {"method": "HSE06+D3", "program": "our DFT code", "values": {"formation energy": -3.104}, "volume_above_measured_percent": -2.9, "vCPU_hours": 1.1, "longest_run": "Our DFT code, HSE06+D3 relaxation (24 atoms, 9 k-points, 7 steps): 92 s on 16 vCPUs (AMD EPYC)"}, {"method": "HSEsol", "program": "our DFT code", "values": {"formation energy": -3.115}, "volume_above_measured_percent": -2.7, "vCPU_hours": 1.5, "longest_run": "Our DFT code, HSEsol relaxation (24 atoms, 9 k-points, 10 steps): 3.7 min on 16 vCPUs (AMD EPYC)"}, {"method": "PBE0", "program": "our DFT code", "values": {"formation energy": -3.051}, "volume_above_measured_percent": 0.1, "vCPU_hours": 2.0, "longest_run": "Our DFT code, PBE0 relaxation (24 atoms, 9 k-points, 8 steps): 5.9 min on 16 vCPUs (Intel Xeon)"}, {"method": "r²SCAN0", "program": "our DFT code", "values": {"formation energy": -3.241}, "volume_above_measured_percent": -0.8, "vCPU_hours": 1.2, "longest_run": "Our DFT code, r²SCAN0 relaxation (24 atoms, 9 k-points, 8 steps): 2.1 min on 16 vCPUs (AMD EPYC)"}, {"method": "r²SCANh", "program": "our DFT code", "values": {"formation energy": -3.222}, "volume_above_measured_percent": 0.2, "vCPU_hours": 1.1, "longest_run": "Our DFT code, r²SCANh relaxation (24 atoms, 9 k-points, 7 steps): 97 s on 16 vCPUs (AMD EPYC)"}]}, "without_a_value": [{"methods": ["AM05 in VASP"], "why": "It ran, and gave no value of this that we count. Its report says: Elemental O couldn't be calculated in AM05, so there is no formation energy."}, {"methods": ["r²SCAN-L in VASP"], "why": "Our set-up doesn't run it."}, {"methods": ["OFR2 in VASP"], "why": "Our set-up doesn't run it."}]}